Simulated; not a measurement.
{"formula": "Zr3SeCl7", "space_group": "P3m1", "property": "a calculation that gave no result", "of": {"calculation": "a fit to the energies of spin orders", "settings": {"transition": "Néel"}}, "method": {"name": "a fit to the energies of spin orders, for the crystal as relaxed in r²SCAN+rVV10", "program": "The DFT code for the ground state"}, "notes": ["The remaining notes are on the crystal's structure and ground state.", "Without a U, the gap in r²SCAN+rVV10 of a compound with moments on an open d shell can be several times too narrow.", "r²SCAN+rVV10 can choose the wrong magnetic order, or give one to a crystal that really has none."], "caution": "Some of these results are doubtful; see the notes after them.", "structure": {"cell": {"a": 7.231, "c": 6.188}, "sites": [["Zr", "3d", 0.1503, 0.8497, 0], ["Se", "1a", 0, 0, 0.2941], ["Cl", "1b", "1/3", "2/3", 0.7649], ["Cl", "3d", 0.4973, 0.5027, 0.2202], ["Cl", "3d", 0.8324, 0.1676, 0.7501]], "relaxed_in": "r²SCAN+rVV10", "starting_structure": "a calculated one from the Alexandria database"}, "ground_state": {"method": "r²SCAN+rVV10", "program": "dft", "energy_above_hull_meV_per_atom": 3, "magnetic_order": "antiferromagnetic"}, "notes_on_the_results": {"notes": ["Those differ slightly, which adds to the error of any difference between the runs, and can by itself fail a check.", "The calculation in r²SCAN+rVV10 gave no ordering temperature. The couplings were to be fitted to the energies of collinear orders. 14 runs were made, in cells of up to 22 atoms, of which 7 are left out, for moments that changed their sizes or directions. The k-meshes have 32 to 80 points. The order's distortion, which is averaged out of the structure, is left out of these runs too. It lowers the calculated order, so the model can understate that order's stability and its ordering temperature. That leaves too few to fix the couplings, so there are no values. Spins that turn over or change size with their order don't follow a Heisenberg model.", "The remaining notes are on the crystal's structure and ground state.", "In its magnetic order, a distortion shifts atoms by up to 0.01 Å, which is averaged out in the structure that is given."]}, "run_times": {"this_calculation": ["r²SCAN+rVV10 single point, 7 runs (22 atoms, spin-polarised): from 16 s (48 k-points) to 34 s (36 k-points) on 16 vCPUs (Intel Xeon), summing to 2.5 min.", "r²SCAN+rVV10 single point (11 atoms, 80 k-points, spin-polarised): 26 s on 4 vCPUs (Intel Xeon).", "r²SCAN+rVV10 single point, 7 runs (spin-polarised): from 72 s (11 atoms, 80 k-points) to 8.3 min (22 atoms, 32 k-points) on 16 vCPUs (Intel Xeon), summing to 40 min.", "Together these used 11 vCPU-hours."]}}